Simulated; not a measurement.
{"formula": "Co2FeSi", "space_group": "Fm-3m", "property": "surface energy and work function", "of": {"face": "(1 0 0)", "termination": "half a plane of FeSi, with 2 Co at 1.40 Å beneath it as cut"}, "method": {"name": "r²SCAN on a slab", "program": "dft", "known_error": "In our r²SCAN tests on four faces of Fe and Ni, work functions were 0.25 to 1.0 eV too low, and Fe's mean surface energy matched measurement; other magnets' are untested."}, "notes": ["The slab was started in the crystal's magnetic order, and no other was tried at the face.", "The surface stress is rough: in our test on one face of a metal, it went from 0.8 to 1.9 N/m with the mesh and the thickness.", "The moments are sizes, for each element's outermost atoms, however deep those lie. Each is within a sphere whose radius is about 0.4 of its atom's shortest bond, so a change in that bond at the face changes the value by that alone.", "The cut leaves half of one plane on each side, and a face that ends in a whole plane can have very different values.", "The cut breaks 25.5 Co–Fe (2.43 Å), 25.5 Co–Si (2.43 Å), 25.5 Fe–Si (2.80 Å) and 12.8 Co–Co (2.80 Å) bonds per nm², for the two new faces together.", "The slab is bare and stoichiometric. A learned potential (PET-OMat) chose its cut and starting positions, from which r²SCAN relaxed it. A reconstruction may have been missed, and no other thickness was tried.", "The remaining notes are on the crystal's structure and ground state.", "r²SCAN can give a metal moments that are too large, or that the real one lacks, and can choose the wrong order."], "structure": {"cell": {"a": 5.6}, "sites": [["Co", "8c", 0.25, 0.25, 0.25], ["Fe", "4a", 0, 0, 0], ["Si", "4b", 0.5, 0.5, 0.5]], "relaxed_in": "r²SCAN", "starting_structure": "a calculated one from the Materials Project", "slab": {"atoms": 32, "thickness_A": 11.2, "surface_cell": {"a": 5.6, "b": 5.6, "gamma": 90.0}}}, "values": {"surface_energy_J_per_m2": 2.89, "work_function_eV": 4.31, "tensile_surface_stress_averaged_over_directions_N_per_m": 3.5, "outer_atoms_move_out_from_slab_middle_A": {"Fe": -0.11, "Si": -0.21}, "moment_within_spheres_of_topmost_atoms_μB": {"Fe": 3.13, "Co": 1.43}, "their_moment_within_spheres_in_the_crystal_μB": {"Fe": 3.1, "Co": 1.54}}, "ground_state": {"method": "r²SCAN", "program": "dft", "energy_above_hull_meV_per_atom": 0, "magnetic_order": "ferromagnetic"}, "notes_on_the_results": {"notes": ["Another cut of this face gives 2.9 J/m², as the mean of its two sides."]}, "run_times": {"this_property": ["The learned potential PET-OMat, first guess at the structure, which DFT may not use (4 atoms): 7 s on 4 vCPUs (Intel Xeon).", "The learned potential PET-OMat, screening and relaxations of candidate slabs, 3 runs (at most 96 atoms): from 22 s (1 face) to 52 s (7 faces) on 16 vCPUs (Intel Xeon), summing to 96 s.", "r²SCAN relaxation in a fixed cell, 5 runs (spin-polarised, cell with vacuum): from 52 s (16 atoms, 100 k-points, 4 steps) to 5.9 min (32 atoms, 60 k-points, 5 steps) on 16 vCPUs (AMD EPYC), summing to 16 min.", "r²SCAN single point, 7 runs (spin-polarised): from 36 s (16 atoms, 196 k-points, cell with vacuum) to 7.1 min (32 atoms, 112 k-points, cell with vacuum) on 16 vCPUs, summing to 17 min.", "r²SCAN single point, 3 runs (4 atoms, spin-polarised): from 61 s (4,116 k-points) to 2.1 min (4,620 k-points) on 4 vCPUs (AMD EPYC), summing to 4.3 min.", "Together these used 9.5 vCPU-hours.", "These runs were for 5 cuts of its faces together."]}}